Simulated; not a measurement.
{"formula": "Hf2Cu2Sn", "space_group": "Cmmm", "property": "Mössbauer parameters", "of": {"nucleus": "119Sn"}, "method": {"name": "r²SCAN", "program": "dft", "known_error": "In our tests its isomer shifts missed 27 measured ones by 0.12 mm/s on average, and its splittings were typically a quarter off, and too large for tin(II)."}, "notes": ["The parameters are for atoms at rest. Velocities are for the γ ray of 23.87 keV. The splitting has the sign of eQVzz, for the excited level's tabulated quadrupole moment Q of −132 mb (Stone, IAEA, INDC(NDS)-0833, 2021).", "The isomer shift is against CaSnO₃ or SnO₂, from the density at the nucleus by a straight line that is fitted to the measured shifts of 27 sites. How well it ranks similar crystals hasn't been tested.", "Spin–orbit coupling is left out, which can move the gradients at and beside Hf and Sn. In our tests it moved some heavy elements' by next to nothing, and Bi's in Bi₂Se₃ by over half."], "structure": {"cell": {"a": 4.179, "b": 13.043, "c": 3.217}, "sites": [["Hf", "4i", 0, 0.1315, 0], ["Cu", "4j", 0, 0.2998, 0.5], ["Sn", "2c", 0.5, 0, 0.5]], "relaxed_in": "r²SCAN", "starting_structure": "a calculated one from the Alexandria database"}, "values": {"sites": {"Sn": {"isomer_shift_mm_per_s": 1.59, "quadrupole_splitting_mm_per_s": -1.28, "Vzz_1e21_V_per_m2": 15.4, "asymmetry": 0.11, "Vzz_axis": "along c"}}}, "ground_state": {"method": "r²SCAN", "program": "dft", "energy_above_hull_meV_per_atom": 52, "magnetic_order": "none"}, "notes_on_the_results": {"notes": ["By Löwdin's projections, Sn's valence shell holds 1.34 s and 3.18 p electrons, of which the p orbital along the axis of Vzz holds 0.91 electrons, and the two across it 1.14 each on average. These counts move charge from anions to cations, so they compare only between sites with like neighbours, and to about 0.03 electron. In our tests such counts followed large changes of a gradient, but not always those of about 10%. In a few test crystals an s electron was worth about +3.6 mm/s of shift, and a p electron −0.4.", "The remaining notes are on the crystal's structure and ground state.", "The crystal lies 52 meV per atom above another structure of this formula, one from Alexandria in space group P4/mbm."]}, "run_times": {"this_property": ["r²SCAN single point with electric field gradients (5 atoms, 4,480 k-points): 22 s on 16 vCPUs (AMD EPYC).", "r²SCAN single point with electric field gradients (5 atoms, 2,100 k-points): 52 s on 4 vCPUs (Intel Xeon).", "r²SCAN single point (5 atoms, 960 k-points): 39 s on 4 vCPUs (Intel Xeon).", "Together these used 12 vCPU-minutes."]}}